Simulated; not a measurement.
{"formula": "BiIn4Te3", "space_group": "I4/mmm", "property": "plasma frequency and Fermi velocity", "method": {"name": "r²SCAN+rVV10", "program": "The DFT code and BoltzTraP2 26.3.1", "known_error": "In our tests on 28 metals, its plasma frequencies missed the measured ones by 13% in the median and were mostly too high, most of all in the magnets Fe and FeSn, at 1.7 and 2.6 times the measured."}, "notes": ["BoltzTraP2 interpolated the bands from 1352 irreducible k-points. The sums over the Fermi surface are at 300 K, without spin–orbit coupling. The plasma frequency is Drude's, unscreened. All electrons are taken to have one mean free path λ, which isn't calculated. Correlations that make electrons heavier are left out."], "values": {"plasma_frequency_eV": 6.06, "rms_fermi_velocity_1e5_m_per_s": 11.5, "resistivity_times_mean_free_path_1e-16_ohm_m2": 15.5, "lowest_plasma_frequency_eV": 5.79, "highest_plasma_frequency_eV": 6.2, "resistivity_times_mean_free_path_along_best_axis_1e-16_ohm_m2": 14.6, "resistivity_times_mean_free_path_along_worst_axis_1e-16_ohm_m2": 17.5}, "structure": {"cell": {"a": 6.193, "c": 12.381}, "sites": [["Bi", "2a", 0, 0, 0], ["In", "4c", 0, 0.5, 0], ["In", "4e", 0, 0, 0.2505], ["Te", "2b", 0, 0, 0.5], ["Te", "4d", 0, 0.5, 0.25]], "relaxed_in": "r²SCAN+rVV10", "starting_structure": "a calculated one from the Alexandria database"}, "ground_state": {"method": "r²SCAN+rVV10", "program": "dft", "energy_above_hull_meV_per_atom": 26, "magnetic_order": "none"}, "notes_on_the_results": {"notes": ["The plasma frequency is 6.20 eV in the ab plane and 5.79 along c, with a root mean square of 6.06.", "The resistivity times λ is 14.6 × 10⁻¹⁶ Ω m² in the ab plane and 17.5 along c, with a harmonic mean of 15.5."]}, "run_times": {"this_property": ["r²SCAN+rVV10 single point with band energies (8 atoms, 200 k-points, bands at 46 k-points): 18 s on 4 vCPUs (AMD EPYC).", "r²SCAN+rVV10 single point with band energies, 6 runs (8 atoms, 200 k-points): from 9 s (bands at 89 k-points) to 36 s (bands at 1,352 k-points) on 16 vCPUs (AMD EPYC), summing to 1.7 min.", "BoltzTraP2, band interpolation and Boltzmann transport, 4 runs (8 atoms, 4 bands): from 10 s (46 irreducible k-points) to 20 s (1,352 irreducible k-points) on 4 vCPUs (Intel Xeon), summing to 52 s.", "Together these used 31 vCPU-minutes."]}}